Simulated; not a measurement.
{"formula": "ZnSnAsP", "space_group": "I2_12_12_1", "property": "point defect", "of": {"defect": "Sb on Sn's site"}, "method": {"name": "DD-RSH-CAM supercell at one k-point, with the atoms held where r²SCAN left them after a search in PBEsol, and corrected for its size", "program": "VASP 6.6.1, with our DFT code for the band gap and the permittivities, and pydefect 0.10.1 for the correction", "known_error": "Seventeen donors' levels were 0.19 eV from measured ones on average, but the six deeper than 0.1 eV were 0.4 off and the worst 1.7."}, "notes": ["Charges from +1 to −1 were calculated, in a supercell of 48 atoms whose images lie 10.8 Å apart. There, at one mean-value k-point, away from Γ, VASP relaxed eleven defect structures with PBEsol, and then, with r²SCAN, the best at each charge that the defect held. A relaxation stops, often at its first step in the second functional, once it is predicted to gain under 4 meV more in the first or 8 meV in the second, and that gain is counted. One that runs out of steps may have up to 50 meV left. The size correction (after Kumagai and Oba) uses a static permittivity of 14.1 to 14.3 by axis.", "Only the nearest neighbours are listed, so longer bonds may be left out.", "A shallow level's depth isn't the hybrid's own, since the model takes its mass and permittivity from the study in r²SCAN."], "structure": {"cell": {"a": 5.737, "b": 5.766, "c": 11.557}, "sites": [["Zn", "4c", 0, 0.25, 0.1164], ["Sn", "4c", 0, 0.25, 0.6236], ["As", "4a", 0.779, 0, 0.25], ["P", "4b", 0.25, 0.0169, 0]], "relaxed_in": "r²SCAN", "starting_structure": "a calculated one, made by putting other elements into a structure from the Materials Project or the Crystallography Open Database and relaxing it with the learned potential PET-OMat"}, "values": {"host_band_gap_eV": 1.22, "stable_charges": [1, 0], "transition_levels": [{"charges": "+1/0", "above_valence_band_eV": 1.22, "below_conduction_band_eV": 0.0, "kind": "shallow donor"}]}, "ground_state": {"method": "r²SCAN", "program": "our DFT code", "energy_above_hull_meV_per_atom": 5, "magnetic_order": "none"}, "notes_on_the_results": {"notes": ["VASP then ran DD-RSH-CAM on three of the defect's structures and on the perfect cell, with the atoms held. Those are the states that were stable in r²SCAN or might become so, and the hybrid hasn't tested any other charge. The valence-band top is the perfect cell's highest level, moved by r²SCAN's step from its k-point to the true top, and the gap of 1.2 eV is DD-RSH-CAM's by our DFT code. These values leave out spin–orbit coupling, which narrows the ground state's gap by 0.06 eV. DD-RSH-CAM's share of exact exchange falls from 100% at short range to 8% at long range, which is the inverse of the crystal's electronic permittivity, and is half way between at 0.4 Å.", "As the Fermi level rises through the gap, the defect's charge goes from +1 to 0. (+1/0) is shallow: no deeper state of its electron was found, and a hydrogen-like model with a calculated band mass of 0.085 free-electron masses binds it by under 0.01 eV. No negative state was found to be stable in the gap (though the crossing (+1/−1) lies only 0.17 eV inside the conduction band).", "Counting from the valence-band top, the study from r²SCAN's energies, in HSE06's gap of 1.1 eV, has (+1/0) at 1.00 eV. That puts (+1/0) 0.14 eV below HSE06's conduction-band bottom.", "At a charge of +1, it has 2 P at 2.54 Å and 2 As at 2.62 Å, where Sn had 2 P at 2.54 Å and 2 As at 2.60 Å.", "The remaining notes are on the crystal's structure and ground state.", "At its size, the gap in r²SCAN is typically 20 to 40% too narrow, by our tests, and can be under half the real one."]}, "run_times": {"this_property": ["Our DFT code, r²SCAN DFPT permittivity and Born charges with their ground state (8 atoms, 200 k-points, further k-points of its own for the field's response): 98 s on 16 vCPUs (AMD EPYC).", "Our DFT code, RPA@r²SCAN dielectric matrix at one q-point with its ground state (8 atoms, 4 k-points, 797 empty bands, 150 eV screening cutoff): 15 s on 16 vCPUs (AMD EPYC).", "Our DFT code, DD-RSH-CAM single point (8 atoms, 75 k-points): 64 s on 16 vCPUs (AMD EPYC).", "Our DFT code, DD-RSH-CAM's screened stand-in single point with band energies (8 atoms, 75 k-points, bands at 1 k-point): 81 s on 16 vCPUs (AMD EPYC).", "Our DFT code, r²SCAN single point (8 atoms, 48 k-points): 7 s on 4 vCPUs (AMD EPYC).", "Our DFT code, HSE06 single point with band energies (8 atoms, 75 k-points, bands at 1 k-point): 56 s on 16 vCPUs (AMD EPYC).", "Our DFT code, r²SCAN single point with band energies (8 atoms, 5×5×5 k-mesh, bands at 4 k-points): 12 s on 4 vCPUs (AMD EPYC).", "Our DFT code, r²SCAN DFPT Γ-point phonons, permittivity and Born charges with their ground state (8 atoms, 200 k-points, further k-points of its own for the field's response): 6.9 min on 16 vCPUs (AMD EPYC).", "pydefect, finite-size charge corrections, 12 runs: 2 to 7 s each on 4 vCPUs, summing to 43 s.", "Its runs, timed or not, include those on the perfect crystal, and the semilocal search for the defect's structures."]}}